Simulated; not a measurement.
{"formula": "CaAl2Ge2", "space_group": "P-3m1", "property": "surface energy and work function", "of": {"face": "(1 0 -1 1)", "termination": "Al, with Ge at 0.72 Å beneath it as cut"}, "method": {"name": "r²SCAN on a slab", "program": "dft", "known_error": "In our r²SCAN tests, work functions were 0.2 eV too low on average and up to 0.7 (37 faces of 16 crystals), and five elements' mean surface energies within 21% of measurement; compounds' are untested."}, "notes": ["The surface stress is rough: in our test on one face of a metal, it went from 0.8 to 1.9 N/m with the mesh and the thickness.", "The cut breaks 6.0 Al–Ge (2.53 Å) and 6.0 Ca–Ge (3.05 Å) bonds per nm², besides 12.0 Ca–Al (3.59 Å) and 3.0 Al–Al (3.02 Å) contacts, for the two new faces together.", "The slab is bare and stoichiometric. A learned potential (PET-OMat) chose its cut and starting positions, from which r²SCAN relaxed it. A reconstruction may have been missed, and no other thickness was tried."], "caution": "The crystal's structure or ground state is in some doubt; see the notes after the results.", "structure": {"cell": {"a": 4.17, "c": 7.148}, "sites": [["Ca", "1a", 0, 0, 0], ["Al", "2d", "1/3", "2/3", 0.3722], ["Ge", "2d", "1/3", "2/3", 0.7386]], "relaxed_in": "r²SCAN", "starting_structure": "a measured one from the Crystallography Open Database", "slab": {"atoms": 25, "thickness_A": 16.1, "surface_cell": {"a": 4.17, "b": 8.28, "gamma": 75.4}}}, "values": {"surface_energy_J_per_m2": 0.65, "work_function_eV": 3.57, "tensile_surface_stress_averaged_over_directions_N_per_m": 0.5, "outer_atoms_move_out_from_slab_middle_A": {"Al": -0.34}}, "ground_state": {"method": "r²SCAN", "program": "dft", "energy_above_hull_meV_per_atom": 0, "magnetic_order": "none"}, "notes_on_the_results": {"notes": ["The remaining notes are on the crystal's structure and ground state.", "The ground state's bands, in r²SCAN, touch or overlap only slightly, and that functional can close a real gap."]}, "run_times": {"this_property": ["The learned potential PET-OMat, first guess at the structure, which DFT may not use (5 atoms): 13 s on 4 vCPUs (AMD EPYC).", "The learned potential PET-OMat, screening and relaxations of candidate slabs, 3 runs (at most 112 atoms): from 28 s (1 face) to 2.5 min (12 faces) on 16 vCPUs (AMD EPYC), summing to 3.6 min.", "r²SCAN relaxation in a fixed cell, 5 runs (cell with vacuum): from 7 s (10 atoms, 81 k-points, 4 steps) to 43 s (40 atoms, 30 k-points, 5 steps) on 16 vCPUs (AMD EPYC), summing to 2.2 min.", "r²SCAN single point, 5 runs: from 13 s (10 atoms, 169 k-points, cell with vacuum) to 2.8 min (25 atoms, 91 k-points, cell with vacuum) on 4 vCPUs, summing to 4.9 min.", "r²SCAN single point, 5 runs: from 21 s (10 atoms, 1,040 k-points) to 46 s (20 atoms, 104 k-points, cell with vacuum) on 16 vCPUs (AMD EPYC), summing to 2.8 min.", "r²SCAN single point with band energies (10 atoms, 169 k-points, bands at 16 k-points, cell with vacuum): 21 s on 4 vCPUs (AMD EPYC).", "r²SCAN single point with band energies, 2 runs (cell with vacuum): 29 s (20 atoms, 104 k-points, bands at 26 k-points) and 81 s (40 atoms, 56 k-points, bands at 16 k-points) on 16 vCPUs (AMD EPYC).", "Together these used 3.1 vCPU-hours.", "These runs were for 5 cuts of its faces together."]}}